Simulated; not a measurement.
{"reaction": "[Cu(H₂O)₆]²⁺ + C₇H₅O₂⁻ ⇌ [Cu(C₇H₅O₂)(H₂O)₅]⁺ + H₂O", "what": "Binding of C₇H₅O₂⁻, to give Cu(II) with 1 × benzoate, at a net charge of +1", "ligand": {"name": "benzoate", "as_a_neutral_molecule": "C₇H₆O₂", "SMILES_without_its_movable_protons,_and_with_its_donors_numbered": "[O-:1]C(c1ccccc1)=[O:2]"}, "about": "An equilibrium in water at 25 °C and infinite dilution, of the sort that decides what wet etches, cleans and polishes dissolve and keep in solution. A complex here has one central atom, and is given in its lowest form found, with whatever number of bound waters that has. Ions and ligands are crossed to fill series, so many of these species would really precipitate, polymerise or react further, or form too slowly to be seen, and none of that is considered.", "series": ["Binding of C₇H₅O₂⁻, to give M(II) with 1 × benzoate, at a net charge of +1", "Binding of L, with a charge of −1, to give Cu(II) with 1 × L, at a net charge of +1", "Binding of C₇H₅O₂⁻, to give Cu(II) with n × benzoate, at a net charge of +2 − n"], "method": {"solvent": "There are two models of the water, both inside a continuum. The fuller one gives each solute 12 explicit outer waters, beyond any that are bound to its centre. The other has no outer waters. The continuum has no hydrogen bonds, and hydrates small or highly charged ions too weakly, so without outer waters a reaction that neutralises charge is often too favourable by many powers of ten.", "structures": "The learned potential OrbMol-v2, with a cheap continuum and corrections from DFT, searched the number of bound waters, the donors, the protons' places, the shape and the conformation. The lowest forms were then relaxed in B3LYP-D4 by PySCF, in C-PCM water with SMD's radii, with def2-SVP on H to F, def2-TZVP on heavier atoms (less the main groups' f functions), and diffuse functions on N, chalcogens and halogens. They were ranked by their free energy in ωB97M-V, the main method, less 8 kJ/mol for each bound water, which is our estimate of its gain from outer waters. The lowest was given outer waters, as were any close second and any likely form with one or two more bound waters, which may last only among outer ones. The lowest of those was then taken, by that method and the potential's vibrations, or by DFT's own where those were in doubt. It's used in every method. The model with no outer waters uses the form from which that cluster was begun, which needn't be its own lowest. Except under its clusters, a species is described below as it is with no outer waters.", "outer_waters": "The learned potential searched about 250 arrangements of the outer waters on that form, and B3LYP-D4 relaxed the whole of the likeliest cluster in which the solute keeps its protons and ligands. Its vibrations are from one-sided differences of DFT's forces, less the potential's estimate of their anharmonic error. A solute X has the chemical potential of X(H₂O)₁₂, less that of (H₂O)₁₂ at a twelfth of the liquid's concentration. One minimum so stands for the liquid's many arrangements. Bound waters may come off as it relaxes, which leaves more than 12 outer ones, and those further ones are subtracted at water's own chemical potential. The solute's conformation isn't searched again among the waters, so it may keep an inner hydrogen bond that they would really open. A free ligand, or an ion with only water's ligands, usually has the mean of two or three independent searches. Any CCSD(T) value with outer waters is ωB97M-V's, plus what CCSD(T) changes in the reaction without them, in which each proton is for this counted as H₃O⁺ less H₂O. There is none if a species has another form among the waters.", "free_energies": "All methods share the terms for nuclear motion: a rigid rotor with B3LYP-D4's unscaled harmonic vibrations, from differences of its forces, with Grimme's free-rotor entropy for modes under about 100 cm⁻¹. Small imaginary wavenumbers, which waters' nearly free turns often give, count as real. The terms include the spin's multiplicity and the symmetry number, which for a complex and its clusters is that of its donors on the nearest ideal polyhedron, halved if it's chiral and its ligand isn't. A linear complex has the whole molecule's, if that is larger. Other forms, conformers and orbital degeneracy aren't counted. Solutes are at 1 mol/L, and water is the pure liquid.", "energies": "Final energies are single points by PySCF, in the def2-TZVPD basis with density fitting, in SMD's continuum of water at 25 °C, with SMD18's radii for Br and I and at least 2 Å for each metal. Elements past Kr have def2's scalar-relativistic core potentials, and there is no other relativity, no spin–orbit coupling and no counterpoise correction. The second continuum is C-PCM, with 1.2 times the van der Waals radii (1.32 Å for H, and at least 2.4 Å for metals) and no surface tensions. The values in a vacuum are on the same structures. There most ions with two or more negative charges don't bind their last electrons, which only the basis holds in. Open shells are unrestricted. Several fillings of the centre's open shell were tried where its levels lie close.", "water": "With outer waters, a water molecule's chemical potential is the step from (H₂O)₁₂ to (H₂O)₁₃, by the means of about 16 searches of each. Without them, it's that of one molecule in the continuum, at 55.34 mol/L.", "properties": "Charges, spins and Wiberg's bond orders are of ωB97M-V's orbitals in SMD, in intrinsic atomic orbitals that are built on the free atoms' Hartree–Fock orbitals. The frontier levels are that calculation's too, where the lowest empty one is often a diffuse state, and the dipole is about the centre of mass.", "tests": "Of 464 species that were searched again with twice the starts, 13 came out over 14 kJ/mol lower with outer waters, which is 2.5 powers of ten in a constant, and 13 as much higher. The largest fall was 25 kJ/mol. Of 925 searches of outer waters on ions that had several, 1 ended over 25 kJ/mol above their middle one, or the lower of two. Such a stray is left out, but wouldn't be noticed in a complex with a ligand, which nearly always has only one. In 189 reactions with no outer waters, ωB97M-V/def2-QZVPPD was 2.9 kJ/mol from the main method on average (4.2% of their free energies' mean size). In 189 reactions with no outer waters, ωB97M-V by Psi4 was 0.9 kJ/mol from the main method on average (1.3% of their free energies' mean size).", "runs": "The runs below include those on rival forms, whose warnings needn't apply to the forms that are used."}, "results": [{"model": "with 12 outer waters", "equation": "[Cu(H₂O)₆]²⁺ + C₇H₅O₂⁻ ⇌ [Cu(C₇H₅O₂)(H₂O)₅]⁺ + H₂O", "known_error": "Against 553 binding constants that were measured, or follow from measured constants, ωB97M-V's values with 12 outer waters were 2.5 powers of ten off on average (50% of their mean size), with a mean error of +1.8. The other methods' average misses were: PBE0-D3(BJ) 3.3, r²SCAN-D4 2.9, CCSD(T) 2.5 (on 131). Between like-charged cases that differ only in the ion or the ligand, the 2741 changes were off by 67% of their measured mean size, and 92% of the 1754 of a power of ten or more had the right sign. Within one oxidation state, the 2708 changes were off by 67% of their measured mean size, and 92% of the 1736 of a power of ten or more had the right sign. The check of ωB97M-V, whose marks were 2 powers of ten, 50% and 85%, was missed. For the 270 with a ligand that we class, like this one, as binding by one donor, the mean error was +0.3, with a standard deviation of 1.9. For the 137 with this case's charges, the mean error was +1.3, with a standard deviation of 2.0. For the 59 with this ion, the mean error was +2.8, with a standard deviation of 2.0. For the 5 with this ligand, the mean error was +3.1, with a standard deviation of 1.0.", "scatter": "Independent searches of one solute's outer waters scatter by about 6 kJ/mol, which here is a standard deviation of about 1.3 in the value.", "log₁₀ K of binding": {"ωB97M-V": 6.4, "PBE0-D3(BJ)": 6.9, "r²SCAN-D4": 6.9}, "agreement": "The 3 methods agree in sign, and span 0.5, or 8% of ωB97M-V's value. They share the structures and the model of the water, whose errors aren't in that spread."}, {"model": "with no outer waters", "equation": "[Cu(H₂O)₆]²⁺ + C₇H₅O₂⁻ ⇌ [Cu(C₇H₅O₂)(H₂O)₅]⁺ + H₂O", "known_error": "Against 553 binding constants that were measured, or follow from measured constants, ωB97M-V's values with no outer waters were 9.3 powers of ten off on average (185% of their mean size), with a mean error of +9.3. The other methods' average misses were: PBE0-D3(BJ) 10.0, r²SCAN-D4 10.1, LC-ωPBE-D3(BJ) 10.4, CCSD(T) 9.1 (on 188). Between like-charged cases that differ only in the ion or the ligand, the 2741 changes were off by 121% of their measured mean size, and 93% of the 1754 of a power of ten or more had the right sign. Within one oxidation state, the 2708 changes were off by 120% of their measured mean size, and 93% of the 1736 of a power of ten or more had the right sign. The check of ωB97M-V, whose marks were 2 powers of ten, 50% and 85%, was missed. For the 270 with a ligand that we class, like this one, as binding by one donor, the mean error was +6.9, with a standard deviation of 5.1. For the 137 with this case's charges, the mean error was +7.7, with a standard deviation of 4.2. For the 59 with this ion, the mean error was +9.6, with a standard deviation of 5.4. For the 5 with this ligand, the mean error was +6.7, with a standard deviation of 2.5.", "log₁₀ K of binding": {"ωB97M-V": 9.1, "PBE0-D3(BJ)": 10.0, "r²SCAN-D4": 11.1, "LC-ωPBE-D3(BJ)": 9.6}, "agreement": "The 4 methods agree in sign, and span 2.0, or 22% of ωB97M-V's value. They share the structures and the model of the water, whose errors aren't in that spread.", "in_another_continuum": {"ωB97M-V in C-PCM": 14.4}}], "free_energy's_parts_kJ_per_mol": {"ωB97M-V energy in a vacuum": -924.8, "ωB97M-V SMD solvation": 854.5, "B3LYP-D4 nuclear motion, with spin and symmetry": 18.7, "total with no outer waters": -51.7, "ωB97M-V change to the model with outer waters": 14.9, "total with 12 outer waters": -36.7}, "species": [{"species": "[Cu(H₂O)₆]²⁺", "spin": "doublet", "spins_tried": ["doublet"], "ωB97M-V_⟨S²⟩": 0.751, "coordination_number": 6, "shape": "octahedral", "bonds_to_the_centre": [{"donor": "H₂O", "B3LYP-D4_lengths_Å": [2.022, 2.025, 2.027, 2.028, 2.302, 2.309], "ωB97M-V_bond_orders": [0.18, 0.18, 0.18, 0.18, 0.07, 0.07]}], "ωB97M-V_charges_e": {"Cu": 1.49, "H₂O, on average": 0.09}, "ωB97M-V_spin_on_the_centre": 0.81, "most_positive_proton": {"on": "O", "ωB97M-V_charge_e": 0.442, "B3LYP-D4_bond_length_Å": 0.973}, "ωB97M-V_levels_eV": {"highest filled": -11.1, "lowest empty": -1.126}, "ωB97M-V_dipole_D": 3.8, "ωB97M-V_SMD_solvation_energy_kJ_per_mol": -919.8, "B3LYP-D4_zero_point_energy_kJ_per_mol": 385.2, "B3LYP-D4_symmetric_stretch_of_the_bonds_to_the_centre_cm⁻¹": 373, "symmetry_number": 24, "searched": {"relaxations by the learned potential": 264, "constitutions ranked by DFT": 8, "forms that DFT began to relax": 6}, "other_forms": [{"form": "[Cu(H₂O)₅]²⁺", "spin": "doublet", "shape": "square pyramidal", "donors": {"H₂O": 5}, "free_energy_above_it_with_no_outer_waters_kJ_per_mol": {"ωB97M-V": 5.5, "PBE0-D3(BJ)": 2.9, "r²SCAN-D4": 5.8, "LC-ωPBE-D3(BJ)": -0.2}}, {"form": "[Cu(H₂O)₄]²⁺", "spin": "doublet", "shape": "square planar", "donors": {"H₂O": 4}, "free_energy_above_it_with_no_outer_waters_kJ_per_mol": {"ωB97M-V": 33.1, "PBE0-D3(BJ)": 29.0, "r²SCAN-D4": 35.6, "LC-ωPBE-D3(BJ)": 23.6}}], "its_clusters_with_outer_waters": [{"hydrogen_bonds_given_to_the_outer_waters": 12, "hydrogen_bonds_taken_from_them": 5, "ωB97M-V_charge_on_them_e": 0.58, "B3LYP-D4_bonds_to_the_centre_Å": {"H₂O": [2.018, 2.023, 2.03, 2.035, 2.403, 2.435]}, "ωB97M-V_chemical_potential_less_that_with_no_outer_waters_kJ_per_mol": -25.5}, {"hydrogen_bonds_given_to_the_outer_waters": 12, "hydrogen_bonds_taken_from_them": 4, "ωB97M-V_charge_on_them_e": 0.6, "B3LYP-D4_bonds_to_the_centre_Å": {"H₂O": [1.963, 1.994, 2.066, 2.082, 2.33, 2.508]}, "ωB97M-V_chemical_potential_less_that_with_no_outer_waters_kJ_per_mol": -27.8}, {"hydrogen_bonds_given_to_the_outer_waters": 12, "hydrogen_bonds_taken_from_them": 4, "ωB97M-V_charge_on_them_e": 0.62, "B3LYP-D4_bonds_to_the_centre_Å": {"H₂O": [2.004, 2.019, 2.022, 2.033, 2.425, 2.428]}, "ωB97M-V_chemical_potential_less_that_with_no_outer_waters_kJ_per_mol": -25.9}]}, {"species": "C₇H₅O₂⁻", "spin": "singlet", "ωB97M-V_most_negative_donor's_charge_e": -0.78, "ωB97M-V_levels_eV": {"highest filled": -9.283, "lowest empty": 1.095}, "ωB97M-V_dipole_D": 13.44, "ωB97M-V_SMD_solvation_energy_kJ_per_mol": -278.7, "B3LYP-D4_zero_point_energy_kJ_per_mol": 269.1, "symmetry_number": 2, "searched": {"relaxations by the learned potential": 132, "constitutions ranked by DFT": 1, "forms that DFT began to relax": 1}, "its_clusters_with_outer_waters": [{"hydrogen_bonds_given_to_the_outer_waters": 0, "hydrogen_bonds_taken_from_them": 4, "ωB97M-V_charge_on_them_e": -0.29, "ωB97M-V_chemical_potential_less_that_with_no_outer_waters_kJ_per_mol": -3.8}, {"hydrogen_bonds_given_to_the_outer_waters": 0, "hydrogen_bonds_taken_from_them": 4, "ωB97M-V_charge_on_them_e": -0.3, "ωB97M-V_chemical_potential_less_that_with_no_outer_waters_kJ_per_mol": -1.5}, {"hydrogen_bonds_given_to_the_outer_waters": 0, "hydrogen_bonds_taken_from_them": 4, "ωB97M-V_charge_on_them_e": -0.3, "ωB97M-V_chemical_potential_less_that_with_no_outer_waters_kJ_per_mol": -3.3}]}, {"species": "[Cu(C₇H₅O₂)(H₂O)₅]⁺", "spin": "doublet", "spins_tried": ["doublet"], "ωB97M-V_⟨S²⟩": 0.752, "coordination_number": 6, "shape": "octahedral", "opposite_each_other": ["H₂O and H₂O", "H₂O and H₂O", "H₂O and carboxyl O of C₇H₅O₂"], "bonds_to_the_centre": [{"donor": "carboxyl O of C₇H₅O₂", "B3LYP-D4_lengths_Å": [1.954], "ωB97M-V_bond_orders": [0.25]}, {"donor": "H₂O", "B3LYP-D4_lengths_Å": [2.026, 2.037, 2.06, 2.358, 2.367], "ωB97M-V_bond_orders": [0.19, 0.16, 0.15, 0.07, 0.06]}], "ωB97M-V_charges_e": {"Cu": 1.44, "C₇H₅O₂": -0.71, "H₂O, on average": 0.05}, "ωB97M-V_spin_on_the_centre": 0.79, "most_positive_proton": {"on": "O", "ωB97M-V_charge_e": 0.44, "B3LYP-D4_bond_length_Å": 0.972}, "ωB97M-V_levels_eV": {"highest filled": -9.546, "lowest empty": -0.725}, "ωB97M-V_dipole_D": 13.14, "ωB97M-V_SMD_solvation_energy_kJ_per_mol": -313.3, "B3LYP-D4_zero_point_energy_kJ_per_mol": 594.3, "symmetry_number": 4, "searched": {"relaxations by the learned potential": 176, "constitutions ranked by DFT": 20, "forms that DFT began to relax": 9}, "other_forms": [{"form": "[Cu(C₇H₅O₂)(H₂O)₄]⁺", "spin": "doublet", "shape": "square pyramidal", "donors": {"carboxyl O of C₇H₅O₂": 1, "H₂O": 4}, "free_energy_above_it_with_no_outer_waters_kJ_per_mol": {"ωB97M-V": 1.8, "PBE0-D3(BJ)": -1.4, "r²SCAN-D4": 1.3, "LC-ωPBE-D3(BJ)": -3.9}}, {"form": "[Cu(C₇H₅O₂)(H₂O)₃]⁺", "spin": "doublet", "shape": "square pyramidal", "donors": {"carboxyl O of C₇H₅O₂": 2, "H₂O": 3}, "free_energy_above_it_with_no_outer_waters_kJ_per_mol": {"ωB97M-V": 4.2, "PBE0-D3(BJ)": 3.2, "r²SCAN-D4": 3.8, "LC-ωPBE-D3(BJ)": -2.9}}], "B3LYP-D4_harmonic_wavenumbers_cm⁻¹": "21 28 47 51 59 64 76 79 102 106 109 124 137 146 149 162 164 180 182 200 237 266 298 310 329 363 366 381 388 410 444 459 467 486 517 585 619 629 655 685 694 704 731 842 844 869 977 1012 1016 1042 1042 1049 1092 1156 1160 1180 1317 1370 1410 1470 1517 1552 1572 1576 1577 1593 1604 1640 1653 2922 3181 3191 3199 3213 3216 3738 3740 3763 3766 3781 3808 3814 3841 3843", "B3LYP-D4_atoms_Å": "Cu 0.000 0.000 0.000; O 1.219 -1.521 0.141; C 1.455 -2.262 1.161; C 2.475 -3.344 0.975; C 3.114 -3.522 -0.264; C 4.063 -4.533 -0.426; C 4.382 -5.374 0.647; C 3.748 -5.201 1.883; C 2.799 -4.191 2.047; O 0.887 -2.126 2.273; H 2.864 -2.865 -1.098; H 4.556 -4.666 -1.392; H 5.125 -6.165 0.519; H 3.996 -5.856 2.722; H 2.304 -4.054 3.009; O -1.735 -1.342 -0.866; O 1.576 1.529 0.883; O 0.837 0.337 -1.852; O -1.223 1.582 -0.389; O -0.767 -0.200 1.865; H -1.440 -2.264 -0.933; H -1.986 -1.100 -1.771; H 1.617 1.464 1.851; H 2.476 1.324 0.588; H 0.184 0.528 -2.547; H 1.323 -0.447 -2.160; H -1.952 1.660 0.251; H -0.742 2.425 -0.329; H -0.208 -0.977 2.196; H -1.685 -0.515 1.839", "its_clusters_with_outer_waters": [{"hydrogen_bonds_given_to_the_outer_waters": 9, "hydrogen_bonds_taken_from_them": 5, "ωB97M-V_charge_on_them_e": 0.31, "B3LYP-D4_bonds_to_the_centre_Å": {"carboxyl O of C₇H₅O₂": [2.001], "H₂O": [2.012, 2.022, 2.048, 2.298, 2.541]}, "ωB97M-V_chemical_potential_less_that_with_no_outer_waters_kJ_per_mol": -23.4}], "the_first_cluster's_B3LYP-D4_atoms_Å": "Cu 0.000 0.000 0.000; O 1.428 -1.393 -0.155; C 1.493 -2.511 0.464; C 2.400 -3.552 -0.114; C 2.905 -3.414 -1.418; C 3.722 -4.407 -1.964; C 4.052 -5.537 -1.207; C 3.562 -5.674 0.096; C 2.736 -4.688 0.640; O 0.837 -2.765 1.507; H 2.644 -2.536 -2.009; H 4.102 -4.297 -2.982; H 4.694 -6.312 -1.634; H 3.824 -6.552 0.691; H 2.354 -4.793 1.657; O -1.642 -1.460 -0.673; O 1.751 1.757 0.549; O 0.467 0.550 -1.917; O -1.379 1.457 0.150; O -0.250 -0.433 1.959; H -1.543 -2.443 -0.632; H -2.007 -1.277 -1.567; H 1.932 1.576 1.500; H 2.513 1.423 0.037; H 0.268 -0.181 -2.562; H 1.444 0.642 -1.948; H -2.169 1.344 -0.444; H -0.975 2.335 -0.073; H 0.046 -1.387 1.992; H -1.189 -0.380 2.302; O 3.208 0.330 -1.352; H 2.864 -0.507 -0.974; H 4.013 0.103 -1.840; O -0.108 -1.398 -3.696; H 0.347 -1.372 -4.551; H -0.060 -2.342 -3.379; O -3.573 1.114 -1.389; H -3.303 0.513 -2.121; H -3.893 1.922 -1.818; O -2.688 -0.788 -3.178; H -3.292 -1.443 -3.557; H -1.798 -0.975 -3.566; O 1.792 0.978 3.185; H 0.991 0.475 2.911; H 1.473 1.644 3.813; O -1.777 -4.178 -0.652; H -1.407 -4.577 0.173; H -2.753 -4.118 -0.526; O -0.100 -3.952 -2.825; H 0.773 -4.179 -2.471; H -0.719 -4.065 -2.064; O -3.975 -1.053 0.590; H -3.081 -1.198 0.178; H -4.321 -0.298 0.081; O -4.479 -3.703 -0.206; H -5.042 -3.739 -0.994; H -4.452 -2.751 0.046; O -0.612 -5.073 1.665; H 0.006 -4.304 1.689; H -0.043 -5.847 1.539; O 0.063 3.710 -0.243; H 0.818 3.123 0.010; H 0.217 3.937 -1.173; O -2.737 -0.311 2.911; H -3.299 -0.516 2.122; H -2.969 0.596 3.164"}], "run_times": ["a search by a learned potential (OrbMol-v2, with a cheap continuum), with single points by B3LYP-D4 in C-PCM water in PySCF, 3 runs (3 to 19 atoms): 18 to 197 s each on 8 vCPUs (AMD EPYC, Intel Xeon).", "relaxation of the likeliest forms by B3LYP-D4 in C-PCM water, in PySCF (19 atoms): 597 s on 8 vCPUs (AMD EPYC).", "a search by a learned potential (OrbMol-v2, with a cheap continuum), with single points and forces by B3LYP-D4 in C-PCM water in PySCF, 2 runs (19 to 30 atoms): 230 to 1,358 s each on 8 vCPUs (AMD EPYC, Intel Xeon).", "relaxation of the likeliest forms by B3LYP-D4 in C-PCM water, in PySCF, 2 runs (3 to 14 atoms): 17 to 75 s each on 4 vCPUs (AMD EPYC).", "vibrations by B3LYP-D4 in C-PCM water, in PySCF, 2 runs (3 to 14 atoms): 5 to 315 s each on 4 vCPUs (AMD EPYC).", "def2-TZVPD single points in PySCF, in four functionals in SMD water, and in ωB97M-V also in C-PCM and a vacuum, 7 runs (3 to 24 atoms): 11 to 1,195 s each on 4 vCPUs (AMD EPYC, Intel Xeon).", "vibrations by B3LYP-D4 in C-PCM water, in PySCF, 5 runs (13 to 27 atoms): 98 to 1,804 s each on 16 vCPUs (AMD EPYC, Intel Xeon).", "a search of outer waters by a learned potential (OrbMol-v2, with a cheap continuum), 7 runs (50 to 66 atoms): 675 to 1,283 s each on 32 vCPUs (AMD EPYC, Intel Xeon).", "relaxation with outer waters by B3LYP-D4 in C-PCM water, in PySCF, 6 runs (50 to 55 atoms): 441 to 1,263 s each on 16 vCPUs (AMD EPYC, Intel Xeon).", "vibrations with outer waters by B3LYP-D4 in C-PCM water, in PySCF, 21 runs (50 to 66 atoms): 1,097 to 3,560 s each on 32 vCPUs (AMD EPYC, Intel Xeon).", "def2-TZVPD single points in PySCF, in three functionals in SMD water, 6 runs (50 to 55 atoms): 773 to 1,498 s each on 16 vCPUs (AMD EPYC).", "relaxation of the likeliest forms by B3LYP-D4 in C-PCM water, in PySCF, 2 runs (24 to 30 atoms): 710 to 2,215 s each on 16 vCPUs (AMD EPYC).", "def2-TZVPD single points in PySCF, in four functionals in SMD water, and in ωB97M-V also in C-PCM and a vacuum, 3 runs (27 to 30 atoms): 773 to 1,352 s each on 8 vCPUs (AMD EPYC).", "vibrations by B3LYP-D4 in C-PCM water, in PySCF (30 atoms): 2,097 s on 32 vCPUs (AMD EPYC).", "relaxation with outer waters by B3LYP-D4 in C-PCM water, in PySCF (66 atoms): 1,446 s on 32 vCPUs (AMD EPYC).", "def2-TZVPD single points in PySCF, in three functionals in SMD water (66 atoms): 2,452 s on 32 vCPUs (AMD EPYC)."]}